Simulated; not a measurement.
{"formula": "Mn2(SO4)(OH)2", "space_group": "C2/c", "property": "orbital make-up of the electronic states", "method": {"name": "r²SCAN+U (U = 1.7 eV on Mn), with Löwdin's projections of the states", "program": "our DFT code", "known_error": "In our tests on eleven compounds of Cr to Ni, VASP's U, which acts on other orbitals than our DFT code's, gave the d states 1 to 9 points more of the valence edge, in one made the lowest empty state another band's, and moved the d states' centre up by up to 0.4 eV and the anion's p down by up to 0.6 in the five where those were compared, while another choice of orbitals often changes a share by 10 to 60% of itself."}, "notes": ["Our DFT code projects the states on free atoms' orbitals, made orthogonal by Löwdin's method, and our own script averages over energy, so counts and shares are approximate.", "A shell's centre is the mean energy of the middle 80% of its filled states, over all its element's atoms, and its marks are the means around their 10% and 90% points. Its count includes its share of the bonds, so a formally empty shell has one too.", "What a shell has below the lowest energy that is counted, as in the 2s bands of N, O and F, is left out, so its count can be short.", "Energies are from the valence-band top, and states are counted down to −12 eV. A shell may have gaps between its marks, so its centre is a mean and needn't be a level. Weight in a distant band can pull a mark far out, and the centre too.", "The U lowers the filled states of the shell that it acts on and raises the empty ones, so these figures depend on its size.", "The shares of the highest filled and the lowest empty state are means over any states that are degenerate with them. Those within 0.3 eV can differ, since a flatter band nearby can outweigh that state.", "The remaining notes are on the crystal's structure and ground state.", "In our tests on oxides of divalent Mn or Ni, the gap in r²SCAN with a U was mostly too narrow, by up to 1.8 eV.", "r²SCAN+U can choose the wrong magnetic order, or give one to a crystal that really has none."], "caution": "Some of these results are doubtful; see the notes after them.", "structure": {"cell": {"a": 11.275, "b": 7.486, "c": 6.138, "beta": 115.2}, "sites": [["Mn", "8f", 0.2509, 0.0975, 0.3187], ["H", "8f", 0.0921, 0.3619, 0.1959], ["S", "4e", 0, 0.8136, 0.25], ["O", "8f", 0.0482, 0.2981, 0.6066], ["O", "8f", 0.1092, 0.0712, 0.9149], ["O", "8f", 0.1855, 0.3668, 0.298]], "relaxed_in": "r²SCAN+U (U = 1.7 eV on Mn)", "starting_structure": "a measured one from the Crystallography Open Database"}, "values": {"filled_shells": {"Mn 3d": {"electrons_per_atom": 5.2, "centre_eV": -2.21, "lower_mark_eV": -4.7, "upper_mark_eV": -0.4}, "H 1s": {"electrons_per_atom": 0.3, "centre_eV": -6.79, "lower_mark_eV": -8.2, "upper_mark_eV": -5.0}, "S 3p": {"electrons_per_atom": 1.2, "centre_eV": -7.72, "lower_mark_eV": -8.3, "upper_mark_eV": -4.9}, "O 2p": {"electrons_per_atom": 5.0, "centre_eV": -4.34, "lower_mark_eV": -8.0, "upper_mark_eV": -1.7}}, "shares_within_0.3_eV_of_the_valence_band_top_percent": {"Mn 3d": 56, "O 2p": 40, "the rest": 4}, "shares_within_0.3_eV_of_the_conduction_band_bottom_percent": {"H 1s": 8, "Mn 3d": 5, "O 2p": 3, "the rest": 84}, "shares_of_the_highest_filled_state_percent": {"Mn 3d": 53, "O 2p": 44, "the rest": 3}, "shares_of_the_lowest_empty_state_percent": {"H 1s": 9, "Mn 3d": 3, "O 2p": 2, "the rest": 87}}, "ground_state": {"method": "r²SCAN+U", "program": "our DFT code", "energy_above_hull_meV_per_atom": 0, "magnetic_order": "antiferromagnetic"}, "notes_on_the_results": {"notes": ["The rest of the states lies in shells that aren't named, such as most elements' outer s, or in no orbital, as between the atoms. At the conduction-band bottom it is so large that the named shells are a poor description. Most metals' empty p shells aren't projected on, so their neighbours' counts and shares take in part of that weight."]}, "run_times": {"this_property": ["Our DFT code, r²SCAN+U single point with density of states (44 atoms, 48 k-points, 432-point k-mesh for the density of states, spin-polarised): 13 min on 16 vCPUs (AMD EPYC)."]}}